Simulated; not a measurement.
{"formula": "Cr2RhB2", "space_group": "Immm", "property": "altermagnetism and spin splitting", "method": {"name": "r²SCAN", "program": "dft", "known_error": "Its classing of a given order agreed with a second analysis for all 137 antiferromagnets in our tests, so it is as sure as the calculated order and structure."}, "notes": ["These values belong to the calculated collinear order, which may well not be the real one, and another order would have others.", "The remaining notes are on the crystal's structure and ground state.", "r²SCAN puts the magnetic metals Cr, Fe and Co too low in energy beside many of their compounds, so one that has been made can seem unstable, most of all where that element is among its competing phases.", "r²SCAN can give a metal moments that are too large, or that the real one lacks, and can choose the wrong order."], "structure": {"cell": {"a": 2.873, "b": 4.837, "c": 7.488}, "sites": [["Cr", "4i", 0, 0, 0.3046], ["Rh", "2b", 0, 0.5, 0.5], ["B", "4g", 0, 0.3277, 0]], "relaxed_in": "r²SCAN", "starting_structure": "a guess, made by putting other elements into a known structure and scaling its cell"}, "values": {"is_altermagnet": false, "largest_spin_moment_within_a_sphere_μB": 2.35}, "ground_state": {"method": "r²SCAN", "program": "dft", "energy_above_hull_meV_per_atom": 111, "magnetic_order": "antiferromagnetic"}, "notes_on_the_results": {"notes": ["In the calculated order, spins are parallel out to 2.87 Å, and opposed in all of the Cr–Cr pairs at 2.93 Å and in all at 4.10 Å. The real crystal's pattern can be another.", "It isn't an altermagnet, since an inversion takes one spin's atoms to the other's, which makes the two spins' bands the same at every k-point. None of the orders that were searched is one."]}}